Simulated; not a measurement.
{"formula": "Ba2Pd3Ga5", "space_group": "Ibam", "property": "relaxed structure and formation energy", "method": {"name": "r²SCAN", "program": "dft", "known_error": "On alloys and other crystals with few anions or none in our tests, it missed measured formation enthalpies by 0.05 eV per atom and volumes by 1.5% on average. Its competing phases and elements may have used any of our builds. Put on one zero, their energies agreed within 0.13 meV per atom in nine of ten, but about one magnetic run in fifty ended in another state."}, "notes": ["The hull is built from a list of measured and predicted phases of these elements, in the same method. Most of those were relaxed by a learned potential and then loosely by DFT, which in a few left the potential's cell as it was.", "In our tests the cohesive energies of 22 transition metals missed by 0.4 eV per atom on average, and a compound carries its elements' errors in proportion.", "The states at the Fermi level are averaged over about 0.1 eV.", "A label such as Pd1 counts that element's sites, in the structure's order.", "The formation energy is relative to bcc Ba, fcc Pd (ferromagnetic in r²SCAN, unlike the real metal; the moments lower that metal by about 10 meV per Pd atom) and α-Ga.", "Our list of phases has no other structure of this formula, so none was compared."], "structure": {"cell": {"a": 10.867, "b": 13.011, "c": 6.067}, "sites": [["Ba", "8j", 0.2305, 0.3673, 0], ["Pd", "4a", 0, 0, 0.25], ["Pd", "8j", 0.1023, 0.6357, 0], ["Ga", "4b", 0.5, 0, 0.25], ["Ga", "8g", 0, 0.2212, 0.25], ["Ga", "8j", 0.1435, 0.1048, 0]], "relaxed_in": "r²SCAN", "before_relaxation": {"source": "a calculated one from the Alexandria database", "space_group": "Ibam", "cell": {"a": 10.897, "b": 13.09, "c": 6.16}, "sites": [["Ba", "8j", 0.231, 0.3675, 0], ["Pd", "4a", 0, 0, 0.25], ["Pd", "8j", 0.1031, 0.6362, 0], ["Ga", "4b", 0.5, 0, 0.25], ["Ga", "8g", 0, 0.221, 0.25], ["Ga", "8j", 0.1465, 0.1042, 0]]}}, "values": {"formation_energy_eV_per_atom": -0.648, "energy_above_hull_meV_per_atom": 33, "cohesive_energy_eV_per_atom": 3.71, "band_gap_eV": 0.0, "states_at_fermi_level_per_eV_per_atom": 0.42, "unenhanced_sommerfeld_coefficient_mJ_per_K2_per_mol_of_atoms": 1.0, "density_g_per_cm3": 7.3, "volume_Å3_per_atom": 21.45, "magnetic_order": "none", "dimensions_of_bonding": 3, "is_polar": false, "nearest_neighbours_Å": {"Pd–Ga": 2.57, "Ba–Pd": 3.34}, "neighbours": {"Ba": "7 Pd at 3.34 to 3.76 Å and 10 Ga at 3.35 to 3.54 Å", "Pd1": "6 Ga (4 at 2.57 and 2 at 2.88 Å), 2 Pd at 3.03 Å and 4 Ba at 3.72 Å", "Pd2": "5 Ga (2 at 2.58, 2 at 2.65 and 1 at 2.79 Å), 5 Ba at 3.34 to 3.76 Å and 2 Pd at 3.76 Å", "Ga1": "4 Pd at 2.58 Å, 2 Ga at 3.03 Å and 4 Ba at 3.40 Å", "Ga2": "3 Pd (2 at 2.65 and 1 at 2.88 Å), 4 Ga (2 at 2.65 and 2 at 3.03 Å) and 4 Ba at 3.49 Å", "Ga3": "3 Pd (2 at 2.57 and 1 at 2.79 Å), 2 Ga at 2.65 Å and 4 Ba (2 at 3.35, 1 at 3.38 and 1 at 3.54 Å)"}, "lowest_mixture_of_other_formulas": [{"formula": "BaPd2Ga2", "space_group": "P2_1/c", "share_of_atoms": 0.75, "formation_energy_eV_per_atom": -0.739, "structure_is_by_analogy": true}, {"formula": "BaGa4", "space_group": "I4/mmm", "share_of_atoms": 0.25, "formation_energy_eV_per_atom": -0.509, "structure_is_from": "the Materials Project"}], "energy_above_that_mixture_meV_per_atom": 33}, "notes_on_the_results": {"notes": ["DFT reaches this structure both by itself and after a learned potential has taken the relaxation's first steps. No distortion of lower symmetry was looked for, except any that an order of spins or orbitals brings, so the crystal may be unstable against one.", "No lower state came from starting with parallel spins."]}, "run_times": {"relaxation_and_ground_state": ["The learned potential PET-MAD, first guess at the structure, which DFT may not use (20 atoms): 13 s on 4 vCPUs (AMD EPYC).", "r²SCAN single point, 3 runs (20 atoms): from 35 s (24 k-points, spin-polarised) to 53 s (96 k-points, light settings) on 4 vCPUs (Intel Xeon), summing to 2.1 min.", "r²SCAN single point, 3 runs (20 atoms): from 13 s (256 k-points) to 23 s (96 k-points, spin-polarised, light settings) on 16 vCPUs, summing to 50 s.", "r²SCAN relaxation, 2 runs (20 atoms): 20 s (45 k-points, 4 steps) and 21 s (96 k-points, 8 steps) on 16 vCPUs.", "r²SCAN single point with band energies (20 atoms, 135 k-points, bands at 116 k-points): 28 s on 16 vCPUs (AMD EPYC).", "Together these used 41 vCPU-minutes."]}}